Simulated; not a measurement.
{"formula": "K2SiTe3O12", "space_group": "R-3m", "property": "relaxed structure and formation energy", "method": {"name": "r²SCAN", "program": "our DFT code", "known_error": "On oxides and halides in our tests, it missed measured formation enthalpies by 0.07 eV per atom and volumes by 1% on average. Its competing phases and elements may have used any of our builds. Put on one zero, their energies agreed within 0.13 meV per atom in nine of ten, but about one magnetic run in fifty ended in another state."}, "notes": ["A learned potential took the relaxation's first steps, and DFT finished it. No distortion of lower symmetry was looked for, except any that an order of spins or orbitals brings, so the crystal may be unstable against one.", "The values with spin–orbit coupling rest on a further run, with no atom moved. All the others leave it out. In our tests on six compounds, our DFT code and VASP differed by 0.01 eV per atom on average in the coupling's effect on the formation energy.", "The hull is built from a list of measured and predicted phases of these elements, in the same method. Most of those were relaxed by a learned potential and then loosely by DFT, which in a few left the potential's cell as it was.", "A label such as O1 counts that element's sites, in the structure's order.", "Our list of phases has no other structure of this formula, so none was compared.", "The gap in r²SCAN is typically 20 to 30% too narrow, by our tests."], "structure": {"cell": {"a": 7.083, "c": 16.441}, "sites": [["K", "6c", 0, 0, 0.3642], ["Si", "3a", 0, 0, 0], ["Te", "9d", 0.5, 0, 0.5], ["O", "18h", 0.1221, 0.8779, 0.9418], ["O", "18h", 0.132, 0.868, 0.1996]], "relaxed_in": "r²SCAN", "before_relaxation": {"source": "a guess, made by putting other elements into another crystal's structure, and relaxing or resizing it with learned potentials", "space_group": "R-3m", "cell": {"a": 7.117, "c": 16.496}, "sites": [["K", "6c", 0, 0, 0.3628], ["Si", "3a", 0, 0, 0], ["Te", "9d", 0.5, 0, 0.5], ["O", "18h", 0.1214, 0.8786, 0.9419], ["O", "18h", 0.1319, 0.8681, 0.2004]]}}, "values": {"formation_energy_eV_per_atom": -1.587, "energy_above_hull_meV_per_atom": 0, "cohesive_energy_eV_per_atom": 4.21, "band_gap_eV": 1.82, "gap_is_direct": false, "least_direct_gap_eV": 1.95, "density_g_per_cm3": 4.75, "volume_Å3_per_atom": 13.23, "magnetic_order": "none", "formation_energy_with_spin_orbit_eV_per_atom": -1.574, "band_gap_with_spin_orbit_eV": 1.83, "least_direct_gap_with_spin_orbit_eV": 1.96, "dimensions_of_bonding": 3, "is_polar": false, "nearest_neighbours_Å": {"Si–O": 1.78, "Te–O": 1.86, "K–O": 2.98}, "neighbours": {"K": "9 O (3 at 2.98, 3 at 2.99 and 3 at 3.15 Å) [9 more O at 3.61 to 3.71 Å]", "Si": "6 O at 1.78 Å [SiO₆ octahedron, angles 86 to 94°]", "Te": "6 O (2 at 1.86 and 4 at 1.95 Å) [TeO₆ octahedron, angles 85 to 95°]", "O1": "1 Si at 1.78 Å, 1 Te at 1.86 Å (Si–O–Te 140°) and 1 K at 2.98 Å", "O2": "2 Te at 1.95 Å (131° apart) and 2 K at 2.99 and 3.15 Å"}, "lowest_mixture_of_other_formulas": [{"formula": "KTe2O6", "space_group": "C2/m", "share_of_atoms": 0.5, "formation_energy_eV_per_atom": -1.263, "structure_is_from": "the Materials Project"}, {"formula": "K2Te2O7", "space_group": "Imma", "share_of_atoms": 0.306, "formation_energy_eV_per_atom": -1.363, "structure_is_by_analogy": true}, {"formula": "SiO2", "space_group": "P3_221", "share_of_atoms": 0.167, "formation_energy_eV_per_atom": -3.021, "structure_is_from": "the Materials Project"}, {"formula": "O2", "space_group": "C2/m", "share_of_atoms": 0.028, "formation_energy_eV_per_atom": -0.028, "structure_is_from": "the Materials Project"}], "energy_above_that_mixture_meV_per_atom": -34}, "notes_on_the_results": {"notes": ["Through its 6 O, Si shares corners with 6 Te. Through its 6 O, Te shares corners with 2 Si and 4 Te (Te–O–Te 131°). That count leaves out K.", "The formation energy is relative to bcc K, diamond Si, trigonal Te and O₂ molecules.", "The relaxed crystal is itself among the listed phases, one built by analogy with a form of K₂TiTe₃O₁₂.", "No moments survive from a start with parallel spins.", "The band gap is indirect, from a point near k = (0.14, 0.14, 1.5) to Γ. The least direct gap lies at Γ. Here k is in the reciprocal axes of the conventional cell."]}, "run_times": {"relaxation_and_ground_state": ["The learned potential PET-MAD, first guess at the structure, which DFT may not use (18 atoms): 14 s on 4 vCPUs (Intel Xeon).", "Our DFT code, r²SCAN single point, 3 runs (18 atoms): from 8 s (3×3×3 k-mesh) to 14 s (196 k-points) on 4 vCPUs (AMD EPYC), summing to 31 s.", "Our DFT code, r²SCAN relaxation (18 atoms, 50 k-points, 5 steps): 17 s on 4 vCPUs (Intel Xeon).", "Our DFT code, r²SCAN single point with band energies, 2 runs (18 atoms, 50 k-points): 9 s (bands at 11 k-points) and 16 s (bands at 33 k-points) on 4 vCPUs (AMD EPYC).", "Our DFT code, r²SCAN+SOC single point with band energies (18 atoms, 3×3×3 k-mesh, bands at 10 k-points): 8 s on 16 vCPUs (AMD EPYC).", "Together these used 7.9 vCPU-minutes."]}}